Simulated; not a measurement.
{"formula": "BaSiO3", "space_group": "P-1", "property": "elastic stiffness", "method": {"name": "r²SCAN, from the stresses under strains of about 1% with the atoms relaxed, at 0 K", "program": "dft", "known_error": "In our tests of r²SCAN on semiconductors and insulators without moments, the bulk modulus was typically 6% from the measured one (167 crystals), and the shear modulus 4%, mostly too high (57)."}, "notes": ["The constants are the independent ones, in Voigt's notation, with x along a and y in the plane of a and b.", "The first three moduli are a polycrystal's, as Hill's means of Reuss's and Voigt's bounds, and they give the sound speeds and the Debye temperature. The hydrostatic bulk modulus is a single crystal's, in the limit of zero pressure. The minimum conductivity is Cahill's estimate of what vibrations alone would carry in the same solid fully disordered, at high temperature, and isn't the crystal's.", "An elastically stable crystal can still have unstable vibrations.", "The remaining notes are on the crystal's structure and ground state.", "The gap in r²SCAN is typically 20 to 30% too narrow, by our tests."], "caution": "The crystal's structure or ground state is in some doubt; see the notes after the results.", "values": {"bulk_modulus_GPa": 66.0, "shear_modulus_GPa": 25.0, "young_modulus_GPa": 66.5, "poisson_ratio": 0.33, "elastically_stable": true, "elastic_constants_GPa": {"C11": 113, "C12": 43.3, "C13": 35.7, "C22": 118, "C23": 44.9, "C33": 128, "C44": 18.0, "C55": 15.5, "C66": 29.1, "C14": -3.4, "C15": 2.0, "C16": -11.8, "C24": 9.4, "C25": -1.6, "C26": -9.9, "C34": 7.7, "C35": -1.6, "C36": 0.9, "C45": 3.6, "C46": -3.6, "C56": -3.3}, "density_g_per_cm3": 4.37, "hydrostatic_bulk_modulus_GPa": 64.6, "bulk_modulus_bounds_GPa": [64.6, 67.5], "shear_modulus_bounds_GPa": [21.7, 28.2], "universal_anisotropy_index": 1.6, "bulk_over_shear_modulus": 2.65, "young_moduli_along_x_y_z_GPa": [86.2, 86.7, 103], "linear_compressibilities_along_x_y_z_per_TPa": [5.62, 5.3, 4.56], "longitudinal_sound_speed_km_per_s": 4.77, "transverse_sound_speed_km_per_s": 2.39, "mean_sound_speed_km_per_s": 2.68, "debye_temperature_K": 315, "minimum_lattice_thermal_conductivity_W_per_m_K": 0.83}, "measured": ["Measured on BaSiO3 (P212121): density 4.4 g/cm³ (given as specific gravity)."], "structure": {"cell": {"a": 7.253, "b": 7.297, "c": 10.148, "alpha": 83.79, "beta": 69.52, "gamma": 75.51}, "sites": [["Ba", "2i", 0.1025, 0.4141, 0.1566], ["Ba", "2i", 0.249, 0.2607, 0.5067], ["Ba", "2i", 0.2701, 0.9133, 0.8454], ["Si", "2i", 0.1717, 0.8742, 0.2087], ["Si", "2i", 0.2662, 0.7685, 0.4748], ["Si", "2i", 0.4858, 0.4521, 0.7877], ["O", "2i", 0.0119, 0.2256, 0.7693], ["O", "2i", 0.107, 0.6405, 0.5521], ["O", "2i", 0.147, 0.057, 0.107], ["O", "2i", 0.185, 0.9243, 0.3603], ["O", "2i", 0.2523, 0.5188, 0.8811], ["O", "2i", 0.3312, 0.8799, 0.5727], ["O", "2i", 0.3916, 0.7233, 0.1322], ["O", "2i", 0.4081, 0.3708, 0.2422], ["O", "2i", 0.4819, 0.6391, 0.3644]], "relaxed_in": "r²SCAN", "starting_structure": "a calculated one from the Alexandria database"}, "ground_state": {"method": "r²SCAN", "program": "dft", "energy_above_hull_meV_per_atom": 28, "magnetic_order": "none"}, "notes_on_the_results": {"notes": ["The remaining notes are on the crystal's structure and ground state.", "The crystal lies 28 meV per atom above another structure of this formula, one from the Materials Project in space group C2/c.", "Another structure of this formula, one from the Materials Project in space group P2_12_12_1, lies 13 meV per atom below the crystal."]}, "run_times": {"this_property": ["r²SCAN relaxation in a fixed cell for the elastic constants, 13 runs (30 atoms, 48 k-points): from 24 s (3 steps) to 37 s (6 steps) on 16 vCPUs (AMD EPYC), summing to 7.0 min."]}}